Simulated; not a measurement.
{"material": "amorphous SiO₂/largely crystalline HfO₂ with an oxide layer of 75% Al and 25% Sr", "family": "dipole layers between amorphous silica and largely crystalline hafnia", "design": {"dopant": "Al", "codopant": "Sr", "share": 25}, "added_cations_1e14_per_cm2": {"Al": 5.44, "Sr": 1.81}, "method": "Learned potentials made this structure. NEP89 quenched the two films, and PET-MAD relaxed them, and then, with every mass set to 25 u, melted the middle of the stack at 5000 K, held it at 3200 K for 4.5 ps, cooled it to 1400 K in 9 ps and then to 100 K, and relaxed it. r²SCAN at 500 eV (PAW, Γ point, dipole correction) then relaxed it for up to 12 steps, towards 0.12 eV/Å. Atoms tagged 0 stayed where the potentials put them, and those tagged 2 moved as one body. The undoped stacks' and crystalline oxides' values were calculated beforehand in the DFT code, with the same PAW files. A threshold shift is the vacuum step of a blank, which is the same stack with a layer of HfO₂, less this stack's.", "check_against_measurements": "This method missed its check: for six elements, differences between mean shifts were 0.32 V off, where 0.25 was allowed and predicting no change gives 0.44. That supports a large change's direction, and not its size. The other quantities are unchecked. Measured with Al alone, in other stacks: +40 mV for each 10¹⁴/cm² (Suarez-Segovia et al., IEEE Electron Device Letters), and +0.12 V for 0.56 nm of its oxide (Zheng et al., IEEE Transactions on Electron Devices, 2022). Measured with Sr alone, in other stacks: the most negative of five caps of unknown dose (Kirsch et al., Applied Physics Letters, 2008), whose shifts were 0.25 to 0.6 V in size (Sivasubramani et al., VLSI Symposium 2007).", "limits": "There is no silicon channel, gate metal or fixed charge, and the layer was put at the interface by hand. The potentials have no explicit long-range electrostatics. PET-MAD's energies favour large dipoles more than r²SCAN's do, so it probably exaggerates differences between layers. The slab's free faces can set its gap. The melt's height is fixed by an assumed volume for each oxide, which the added thickness mostly repeats.", "note": "This is one small glass. Its step scatters from glass to glass by 0.6 to 1.2 V, depending on the layer, so only the mean of many is a prediction. A state's shares are as the DFT code divides it among the atoms, and another division would give other shares.", "zero_of_the_shifts": "The blank only adds HfO₂ to HfO₂, which should shift nothing, yet its vacuum step lies 0.26 ± 0.05 V from that of the stack with no layer, for an unknown cause. So the zero of these shifts is unsure by about that much, and those from the blank were mostly more negative than the measured ones. This layer's mean shift is negative from the blank and positive from the stack with no layer, so the calculation doesn't show which way it moves a threshold.", "threshold_shift_of_all_cells_V": {"mean": -0.218, "standard_error": 0.081, "cells": 128, "mean_from_the_stack_with_no_layer": 0.046}, "r2SCAN": {"vacuum_step_hafnia_less_silica_eV": -1.385, "slab_gap_eV": 4.498, "highest_filled_state_shares": {"O": 0.95, "Si": 0.0, "Hf": 0.04, "Al": 0.0, "Sr": 0.01}, "lowest_empty_state_shares": {"O": 0.39, "Si": 0.0, "Hf": 0.61, "Al": 0.0, "Sr": 0.0}, "threshold_shift_V": -0.208, "largest_force_left_eV_per_angstrom": 0.092, "dopants": {"Al": {"effective_coordination_number": 3.99, "oxygen_bond_angstrom": 1.775, "share_of_its_oxygens_on_Si": 0.58, "share_of_its_oxygens_on_Hf": 0.47}, "Sr": {"effective_coordination_number": 5.78, "oxygen_bond_angstrom": 2.593, "share_of_its_oxygens_on_Si": 0.23, "share_of_its_oxygens_on_Hf": 0.69}}, "Si_O_Si_bridges": 41, "oxygens_on_one_Si": 14, "O_O_bonds": 0}, "structure_from_the_learned_potentials": {"cell_angstrom": [10.5, 10.5, 28.0], "elements": "O O O Si O Si O Si O O O Si Si O Si O Si O O Si O O O Si Si O O O Si Si O Si O Si O Si O Si O Si O O Si O Si O O O O Si O O O O O O O O O O Si O Si O Si O O O O O Si O O O O O Hf O Hf Hf Hf Hf O O O O Hf O O Hf O O Hf O O Hf O O Hf O O O Hf O O O O Hf O Hf Hf O O O Hf O Hf O Hf O Hf O O Hf O O O O O O O O O O Hf Hf O Hf O Hf O O Hf O O Al Al O O Al O O Al Al Sr O O O O O Sr Al O", "tags": "0001011001011100000101101101110001101010100110110100101011000011010100011111211122112121222222122211211121212212221112121112222121121121221221121111111111111111111", "positions_angstrom": [[5.747, 2.725, 7.777], [1.735, 3.892, 5.808], [0.318, 4.396, 7.955], [6.547, 2.763, 9.224], [6.294, 5.914, 7.637], [5.23, 2.796, 12.167], [10.481, 4.958, 10.72], [0.259, 4.372, 6.327], [9.318, 0.576, 5.546], [7.608, 5.278, 12.668], [5.131, 6.697, 5.541], [9.68, 9.708, 10.817], [0.888, 5.011, 9.31], [1.094, 3.036, 12.428], [8.843, 1.992, 6.207], [10.344, 5.91, 5.924], [7.461, 5.685, 8.739], [9.013, 8.357, 6.186], [1.593, 8.544, 7.91], [6.707, 10.302, 10.116], [6.5, 4.325, 5.586], [5.908, 9.098, 9.344], [10.491, 0.634, 14.11], [5.953, 2.95, 6.188], [1.598, 8.088, 9.444], [6.642, 7.712, 12.452], [3.918, 0.04, 8.773], [9.272, 6.89, 14.055], [8.54, 5.429, 14.015], [4.325, 8.981, 9.038], [9.634, 3.344, 5.717], [9.035, 6.769, 6.388], [1.346, 0.962, 8.579], [1.297, 4.269, 11.439], [6.15, 2.077, 13.301], [6.416, 5.857, 6.008], [0.313, 8.681, 10.226], [2.049, 9.017, 6.428], [7.112, 1.228, 9.37], [10.226, 0.905, 8.61], [7.479, 6.425, 10.175], [4.352, 7.884, 7.88], [3.193, 3.701, 6.536], [1.486, 6.492, 9.265], [6.768, 6.329, 11.635], [0.735, 9.336, 5.57], [3.102, 8.467, 10.044], [5.274, 5.833, 11.278], [9.304, 1.963, 7.776], [6.327, 0.575, 13.951], [8.743, 6.346, 7.961], [9.842, 10.011, 7.883], [2.026, 4.011, 9.98], [4.4, 3.028, 5.623], [8.09, 9.54, 10.52], [3.531, 5.275, 7.017], [5.767, 3.048, 10.666], [3.845, 1.912, 12.197], [7.236, 1.981, 5.872], [2.794, 10.474, 6.535], [9.833, 9.723, 6.283], [7.792, 6.409, 5.433], [9.241, 10.11, 13.774], [7.81, 0.216, 13.386], [3.943, 6.858, 6.643], [9.95, 0.71, 10.204], [7.516, 4.09, 9.056], [9.864, 9.464, 12.423], [2.828, 7.73, 5.83], [3.059, 2.506, 7.658], [2.815, 0.906, 7.888], [5.114, 9.999, 13.439], [5.973, 5.688, 18.311], [2.29, 4.418, 14.98], [9.478, 3.048, 18.894], [2.513, 10.078, 12.367], [0.65, 5.83, 22.137], [3.804, 2.845, 16.783], [9.433, 4.326, 16.623], [0.604, 1.688, 18.484], [2.401, 8.494, 21.032], [7.648, 5.83, 22.137], [7.954, 2.979, 16.793], [0.461, 0.346, 16.754], [7.65, 7.083, 20.553], [7.477, 10.47, 17.623], [9.399, 8.494, 21.035], [5.902, 2.542, 18.792], [7.647, 4.359, 20.749], [5.896, 3.243, 21.039], [0.648, 9.609, 20.749], [9.397, 4.682, 22.564], [7.65, 0.578, 22.143], [7.647, 1.832, 20.561], [0.695, 5.537, 16.727], [0.649, 0.577, 22.143], [5.903, 9.931, 22.564], [2.399, 4.68, 22.566], [2.425, 4.359, 17.073], [2.289, 3.046, 18.865], [7.652, 9.611, 20.746], [6.338, 8.25, 15.062], [7.531, 6.832, 18.541], [5.921, 8.282, 18.803], [5.894, 1.875, 22.515], [0.503, 2.883, 16.636], [2.397, 7.123, 22.504], [0.616, 6.802, 18.406], [5.899, 7.125, 22.506], [4.148, 5.83, 22.135], [2.671, 3.167, 13.607], [4.145, 4.357, 20.746], [9.397, 9.929, 22.567], [9.4, 1.873, 22.515], [2.485, 9.451, 17.179], [9.42, 8.204, 18.965], [5.922, 9.389, 16.809], [2.396, 1.87, 22.517], [9.395, 9.506, 17.384], [5.896, 4.684, 22.561], [3.99, 1.747, 18.398], [2.307, 5.244, 12.319], [2.197, 1.511, 14.649], [2.397, 3.24, 21.042], [0.648, 7.082, 20.551], [4.149, 7.083, 20.551], [2.401, 9.928, 22.562], [4.569, 4.068, 13.039], [9.401, 7.123, 22.509], [4.393, 0.065, 17.423], [2.418, 8.231, 18.862], [0.648, 1.83, 20.56], [2.357, 5.726, 18.672], [3.912, 5.59, 16.714], [9.397, 3.242, 21.04], [4.163, 6.805, 18.324], [4.146, 1.831, 20.559], [5.902, 8.494, 21.032], [9.163, 5.706, 18.138], [4.151, 0.577, 22.142], [4.153, 9.61, 20.748], [9.516, 0.486, 18.788], [7.8, 1.804, 18.428], [0.649, 4.357, 20.749], [0.621, 8.258, 17.032], [8.033, 7.634, 15.188], [5.394, 8.181, 13.588], [5.57, 0.248, 11.152], [7.67, 5.695, 15.446], [4.029, 5.736, 12.448], [4.107, 8.196, 16.846], [2.159, 9.288, 15.135], [4.091, 0.146, 12.062], [1.811, 10.401, 13.871], [1.593, 6.863, 14.655], [6.176, 0.523, 15.516], [4.019, 7.102, 13.516], [9.509, 4.245, 14.542], [9.043, 9.233, 15.126], [7.892, 8.013, 16.938], [5.81, 4.144, 16.293], [0.633, 1.544, 15.498], [2.259, 0.509, 18.542]]}, "structure_after_r2SCAN": {"cell_angstrom": [10.5, 10.5, 28.0], "elements": "O O O Si O Si O Si O O O Si Si O Si O Si O O Si O O O Si Si O O O Si Si O Si O Si O Si O Si O Si O O Si O Si O O O O Si O O O O O O O O O O Si O Si O Si O O O O O Si O O O O O Hf O Hf Hf Hf Hf O O O O Hf O O Hf O O Hf O O Hf O O Hf O O O Hf O O O O Hf O Hf Hf O O O Hf O Hf O Hf O Hf O O Hf O O O O O O O O O O Hf Hf O Hf O Hf O O Hf O O Al Al O O Al O O Al Al Sr O O O O O Sr Al O", "tags": "0001011001011100000101101101110001101010100110110100101011000011010100011111211122112121222222122211211121212212221112121112222121121121221221121111111111111111111", "positions_angstrom": [[5.747, 2.725, 7.777], [1.735, 3.892, 5.808], [0.318, 4.396, 7.955], [6.532, 2.778, 9.23], [6.294, 5.914, 7.637], [5.194, 2.871, 12.156], [10.461, 4.969, 10.708], [0.259, 4.372, 6.327], [9.318, 0.576, 5.546], [7.54, 5.359, 12.674], [5.131, 6.697, 5.541], [9.67, 9.727, 10.823], [0.879, 5.019, 9.31], [1.069, 3.078, 12.452], [8.843, 1.992, 6.207], [10.344, 5.91, 5.924], [7.461, 5.685, 8.739], [9.013, 8.357, 6.186], [1.593, 8.544, 7.91], [6.685, 10.314, 10.124], [6.5, 4.325, 5.586], [5.907, 9.102, 9.343], [10.422, 0.738, 14.098], [5.953, 2.95, 6.188], [1.589, 8.096, 9.446], [6.57, 7.793, 12.394], [3.918, 0.04, 8.773], [9.193, 6.986, 14.049], [8.466, 5.521, 14.025], [4.323, 8.981, 9.04], [9.634, 3.344, 5.717], [9.035, 6.769, 6.388], [1.346, 0.962, 8.579], [1.271, 4.289, 11.438], [6.126, 2.139, 13.266], [6.416, 5.857, 6.008], [0.303, 8.69, 10.236], [2.049, 9.017, 6.428], [7.098, 1.248, 9.392], [10.226, 0.905, 8.61], [7.456, 6.441, 10.165], [4.352, 7.884, 7.88], [3.193, 3.701, 6.536], [1.47, 6.501, 9.262], [6.716, 6.39, 11.614], [0.735, 9.336, 5.57], [3.095, 8.469, 10.044], [5.226, 5.886, 11.245], [9.304, 1.963, 7.776], [6.287, 0.64, 13.92], [8.743, 6.346, 7.961], [9.842, 10.011, 7.883], [2.011, 4.022, 9.985], [4.4, 3.028, 5.623], [8.078, 9.566, 10.53], [3.531, 5.275, 7.017], [5.729, 3.094, 10.649], [3.812, 1.988, 12.191], [7.236, 1.981, 5.872], [2.794, 10.474, 6.535], [9.833, 9.723, 6.283], [7.792, 6.409, 5.433], [9.199, 10.186, 13.763], [7.759, 0.253, 13.346], [3.943, 6.858, 6.643], [9.949, 0.721, 10.202], [7.516, 4.09, 9.056], [9.85, 9.516, 12.434], [2.828, 7.73, 5.83], [3.059, 2.506, 7.658], [2.815, 0.906, 7.888], [5.056, 10.08, 13.427], [5.913, 5.804, 18.314], [2.236, 4.514, 14.975], [9.426, 3.158, 18.869], [2.456, 10.174, 12.344], [0.59, 5.938, 22.126], [3.746, 2.947, 16.768], [9.387, 4.412, 16.648], [0.543, 1.792, 18.473], [2.341, 8.602, 21.022], [7.588, 5.938, 22.126], [7.901, 3.066, 16.786], [0.375, 0.459, 16.742], [7.59, 7.191, 20.543], [7.408, 10.575, 17.621], [9.339, 8.602, 21.025], [5.841, 2.643, 18.772], [7.587, 4.467, 20.739], [5.836, 3.351, 21.029], [0.588, 9.717, 20.739], [9.337, 4.79, 22.554], [7.59, 0.686, 22.132], [7.587, 1.94, 20.551], [0.638, 5.639, 16.735], [0.589, 0.685, 22.133], [5.844, 10.039, 22.554], [2.339, 4.788, 22.556], [2.37, 4.47, 17.079], [2.23, 3.15, 18.854], [7.592, 9.719, 20.735], [6.282, 8.352, 15.029], [7.467, 6.95, 18.536], [5.859, 8.394, 18.791], [5.834, 1.983, 22.505], [0.46, 2.987, 16.618], [2.337, 7.231, 22.494], [0.552, 6.912, 18.402], [5.839, 7.234, 22.496], [4.088, 5.938, 22.125], [2.65, 3.253, 13.63], [4.085, 4.465, 20.736], [9.337, 10.037, 22.557], [9.34, 1.981, 22.505], [2.431, 9.556, 17.163], [9.353, 8.308, 18.954], [5.86, 9.498, 16.782], [2.336, 1.978, 22.507], [9.331, 9.613, 17.38], [5.836, 4.793, 22.551], [3.929, 1.849, 18.381], [2.287, 5.276, 12.297], [2.144, 1.594, 14.651], [2.337, 3.348, 21.031], [0.588, 7.19, 20.541], [4.089, 7.191, 20.541], [2.341, 10.036, 22.552], [4.554, 4.144, 13.043], [9.341, 7.232, 22.498], [4.339, 0.183, 17.389], [2.363, 8.345, 18.847], [0.589, 1.938, 20.549], [2.299, 5.838, 18.675], [3.858, 5.693, 16.72], [9.337, 3.35, 21.03], [4.101, 6.92, 18.32], [4.086, 1.939, 20.549], [5.842, 8.602, 21.022], [9.092, 5.815, 18.131], [4.091, 0.686, 22.132], [4.093, 9.718, 20.738], [9.453, 0.589, 18.791], [7.737, 1.899, 18.422], [0.589, 4.465, 20.739], [0.562, 8.364, 17.034], [7.968, 7.732, 15.186], [5.346, 8.261, 13.555], [5.52, 0.261, 11.13], [7.583, 5.814, 15.437], [3.995, 5.796, 12.429], [4.047, 8.301, 16.827], [2.077, 9.379, 15.115], [4.042, 0.223, 12.041], [1.756, 10.496, 13.85], [1.546, 6.955, 14.647], [6.144, 0.617, 15.488], [3.98, 7.172, 13.482], [9.435, 4.346, 14.564], [8.993, 9.327, 15.123], [7.828, 8.126, 16.925], [5.76, 4.244, 16.316], [0.572, 1.644, 15.483], [2.199, 0.612, 18.512]]}, "run_times": ["melt and quench of 2 cells with the learned potential PET-MAD, 64 runs (163 atoms): 3,071 to 5,896 s each on 4 vCPUs (AMD EPYC, Intel Xeon).", "r²SCAN relaxation, 128 runs (163 atoms): 116 to 960 s each on 16 vCPUs (AMD EPYC, Intel Xeon).", "HSE06 single point, 4 runs (163 atoms): 497 to 855 s each on 16 vCPUs (AMD EPYC, Intel Xeon)."]}